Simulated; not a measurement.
{"formula": "S2I2O11", "space_group": "P2_1/c", "property": "point defect", "of": {"defect": "C on O's site", "site": ["O", "4e", 0.2525, 0.2227, 0.8121]}, "method": {"name": "r²SCAN+rVV10 supercell at one k-point, searched from several starting structures in PBEsol, corrected for its size, and set against HSE06's band edges", "program": "VASP 6.6.1, with our DFT code for the band edges and the permittivity, and pydefect 0.10.1 for the correction", "known_error": "Twenty-four acceptors' levels were 0.26 eV from measured ones on average, and mostly too deep; formation energies were 0.5 eV off for Schottky and Frenkel pairs, nearly all in halides, and a like calculation of neutral oxygen vacancies was 0.8 eV off."}, "notes": ["The remaining notes are on the crystal's structure and ground state.", "The gap in r²SCAN+rVV10 is typically 20 to 30% too narrow, by our tests."], "caution": "Some of these results are doubtful; see the notes after them.", "structure": {"cell": {"a": 9.13, "b": 10.251, "c": 8.742, "beta": 94.48}, "sites": [["S", "4e", 0.1884, 0.1471, 0.2199], ["S", "4e", 0.3051, 0.0948, 0.7215], ["I", "4e", 0.111, 0.6686, 0.8827], ["I", "4e", 0.4187, 0.7149, 0.3822], ["O", "4e", 0.0781, 0.6669, 0.6832], ["O", "4e", 0.0838, 0.1984, 0.096], ["O", "4e", 0.1185, 0.0812, 0.3407], ["O", "4e", 0.1759, 0.027, 0.662], ["O", "4e", 0.2086, 0.6648, 0.4011], ["O", "4e", 0.2525, 0.2227, 0.8121], ["O", "4e", 0.3103, 0.0846, 0.1575], ["O", "4e", 0.3243, 0.6181, 0.8933], ["O", "4e", 0.3878, 0.1464, 0.5947], ["O", "4e", 0.3979, 0.0325, 0.8418], ["O", "4e", 0.4181, 0.7102, 0.1812]], "relaxed_in": "r²SCAN+rVV10", "starting_structure": "a calculated one from the Materials Project"}, "values": {"stable_charges": null, "transition_levels": null, "formation_energy_with_fermi_level_at_valence_band_top_eV": null, "formation_energy_with_fermi_level_in_mid_gap_eV": null}, "ground_state": {"method": "r²SCAN+rVV10", "program": "our DFT code", "energy_above_hull_meV_per_atom": 0, "magnetic_order": "none"}, "notes_on_the_results": {"notes": ["Charges from +4 to −2 were calculated, in a supercell of 120 atoms whose images lie 12.1 Å apart. There, at one mean-value k-point, away from Γ, VASP relaxed 27 defect structures with PBEsol, and then, with r²SCAN+rVV10, the best at each charge that the defect held. A relaxation stops, often at its first step in the second functional, once it is predicted to gain under 4 meV more in the first or 8 meV in the second, and that gain is counted. One that runs out of steps may have up to 50 meV left. The size correction (after Kumagai and Oba) uses a static permittivity of 4.0 to 19.0 by axis. Of three sites it is on the one that is lowest at a charge of −2, by 0.25 and 0.41 eV in PBEsol. Its other charges were started only there, and on another site its levels may differ. Of the eleven sites that O has, only three were calculated.", "The band edges are HSE06's, by our DFT code, 4.3 eV apart. Aligned by the mean electrostatic potential, HSE06's valence-band top lies 0.77 eV below r²SCAN+rVV10's, and its conduction-band bottom 0.27 eV above r²SCAN+rVV10's, whose gap is 3.29 eV with the supercell's settings. These values leave out spin–orbit coupling, which narrows the ground state's gap by 0.06 eV. Unless it is said below, a deep level stays put while those edges move, so its depth changes by that edge's shift.", "The defect's levels aren't settled, since at a charge of 0 the whole cell rearranged.", "The study goes on without counting those runs of the defect, so none of the numbers below is settled. The perfect crystal itself may gain by the distortion that one of the defect's states sets off. As the Fermi level rises through the gap, the defect's charge goes from +4 to +2, then +1, then 0, then −2. (+4/+2) lies 2.08 eV above the valence-band top and 2.25 eV below the conduction-band bottom. It takes more than one electron at once, but there the charge +3 lies 0.06 eV higher, so near that a negative U isn't shown. (+2/+1) lies 2.82 eV above the valence-band top and 1.51 eV below the conduction-band bottom. (+1/0) lies 3.14 eV above the valence-band top and 1.19 eV below the conduction-band bottom. (0/−2) lies 3.15 eV above the valence-band top and 1.19 eV below the conduction-band bottom. It takes more than one electron at once, but there the charge −1 lies 0.09 eV higher, so near that a negative U isn't shown.", "At a charge of −2, it has 2 O at 1.21 to 1.30 Å, where O had 2 S at 1.63 Å (of which 2 S are now 1.86 to 2.68 Å away), and lies 1.7 Å off the site, and one O atom has moved 2.5 Å off its site. At a charge of 0, it has 2 O at 1.22 to 1.27 Å, where O had 2 S at 1.63 Å (of which 2 S are now 1.86 to 2.73 Å away), and lies 1.5 Å off the site, and one O atom has moved 2.2 Å off its site. At a charge of +1, with one unpaired electron and 68% of the atoms' spin on one I and one O, it has 2 O at 1.17 Å, where O had 2 S at 1.63 Å (of which 2 S are now 3.14 to 3.66 Å away), and lies 2.6 Å off the site, and one I atom has moved 2.1 Å away from the defect's site. At a charge of +2, it has 2 O at 1.17 Å, where O had 2 S at 1.63 Å (of which 2 S are now 3.20 to 3.70 Å away), and lies 2.8 Å off the site, and one I atom has moved 1.9 Å away from the defect's site. At a charge of +4, it has 2 O at 1.16 to 1.18 Å, where O had 2 S at 1.63 Å (of which 2 S are now 3.23 to 3.76 Å away), and lies 2.8 Å off the site, and 2 O atoms have moved 1.5 to 1.8 Å off their sites.", "Formation energy, not settled: 5.96 eV with the Fermi level in mid-gap (−2.53 eV at the valence-band top and 5.22 eV at the conduction-band bottom), with chemical potentials, counted from the elements at 0 K, of −3.91 eV for C and −0.12 eV for O, in equilibrium with I₂ gas at 1000 K and 1 bar, solid S₅I₂O₁₈ from the Materials Project and solid CO₂ from the Materials Project. By these energies the crystal can't form from I₂ and O₂ at 1000 K and 1 bar (−1.06 eV for I and −1.10 eV for O), so the growth that needs the least of those gases is taken, whether or not it is the best. Where the energy is below zero, the defect would form until it had moved the Fermi level.", "At a charge of +4 the defect can capture an electron from the conduction-band bottom, which frees 2.20 eV. Its luminescence isn't settled, since with the atoms held the charge of +3 didn't stay on the defect, so these numbers are only for information. The atoms then move, by 6.1 amu^½ Å in mass-weighted distance, and give 1.05 eV to phonons, so the emission peaks at 1.15 eV. Of that relaxation, 0.19 eV is the correction for the cell's size, mostly for the ions' polarisation beyond it. The motion and its forces are only those within the cell. By the forces that set off that motion, the phonons' mean energy is 35 meV, and so the Huang–Rhys factor is 30. That makes the band 0.45 eV wide at half its height in the cold, and 0.59 eV at 300 K. The two states' parabolas cross 0.31 eV up, which is the classical barrier to capture without light. Any error in HSE06's gap passes into these energies. This capture is at the level (+4/+3), 2.14 eV above the valence-band top and 2.20 eV below the conduction-band bottom. That isn't among the levels above, since the state at a charge of +3 misses being stable by 0.06 eV where it comes nearest. In that state, with one unpaired electron and 53% of the atoms' spin on one I, it has 2 O at 1.17 Å, where O had 2 S at 1.63 Å (of which 2 S are now 3.21 to 3.73 Å away), and lies 2.8 Å off the site, and one I atom has moved 1.9 Å away from the defect's site.", "At a charge of 0 at least one starting structure didn't settle, or rearranged the whole cell, and is left out.", "These further numbers aren't settled. Another state at a charge of 0 isn't counted, since the whole cell rearranged. If it is counted, then by r²SCAN+rVV10's own states, at +4, +3, +2, +1, 0, −1 and −2, (+2/0) lies 1.65 eV below the conduction-band bottom, and (0/−2) lies 0.89 eV below the conduction-band bottom.", "No charge more positive than +4 was calculated, though it may reach one, so a level may be missing, and the formation energy too high. At a charge of +1, +2 and +4 it has moved so far that it is really an interstitial beside a vacancy. Only the nearest neighbours are listed, so longer bonds may be left out."]}, "run_times": {"this_property": ["Our DFT code, r²SCAN single point, 2 runs (60 atoms): 17 s (16 k-points) and 23 s (54 k-points) on 16 vCPUs (AMD EPYC).", "Our DFT code, r²SCAN single point with band energies (60 atoms, 16 k-points, bands at 60 k-points): 52 s on 16 vCPUs (AMD EPYC).", "Our DFT code, r²SCAN single point with band energies (60 atoms, 16 k-points, bands at 15 k-points): 1.8 min on 4 vCPUs (Intel Xeon Platinum 8259CL).", "Our DFT code, HSE06 single point with band energies (60 atoms, 8 k-points, bands at 2 k-points): 4.2 min on 32 vCPUs (Intel Xeon).", "Our DFT code, r²SCAN single point with band energies (60 atoms, 36 k-points, bands at 4 k-points): 46 s on 16 vCPUs (Intel Xeon).", "Our DFT code, r²SCAN DFPT Γ-point phonons, permittivity and Born charges with their ground state (60 atoms, 16 k-points, further k-points of its own for the field's response): 11 s on one H100 GPU.", "pydefect, finite-size charge corrections, 33 runs: 1 to 4 s each on 4 vCPUs (AMD EPYC), summing to 95 s.", "Its runs, timed or not, include those on the perfect crystal, and any on an element, but not those behind its hull of competing phases."]}}